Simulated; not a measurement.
{"formula": "Pd2Cu2Al3", "space_group": "R-3m", "property": "plasma frequency and Fermi velocity", "method": {"name": "r²SCAN", "program": "The DFT code and BoltzTraP2 26.3.1", "known_error": "In our tests on 28 metals, its plasma frequencies missed the measured ones by 13% in the median and were mostly too high, most of all in the magnets Fe and FeSn, at 1.7 and 2.6 times the measured."}, "notes": ["BoltzTraP2 interpolated the bands from 264 irreducible k-points. The sums over the Fermi surface are at 300 K, without spin–orbit coupling. The plasma frequency is Drude's, unscreened. All electrons are taken to have one mean free path λ, which isn't calculated. Correlations that make electrons heavier are left out."], "values": {"plasma_frequency_eV": 7.66, "rms_fermi_velocity_1e5_m_per_s": 11.2, "resistivity_times_mean_free_path_1e-16_ohm_m2": 9.47, "lowest_plasma_frequency_eV": 6.59, "highest_plasma_frequency_eV": 8.14, "resistivity_times_mean_free_path_along_best_axis_1e-16_ohm_m2": 8.48, "resistivity_times_mean_free_path_along_worst_axis_1e-16_ohm_m2": 12.4}, "structure": {"cell": {"a": 4.203, "c": 18.612}, "sites": [["Pd", "6c", 0, 0, 0.2849], ["Cu", "6c", 0, 0, 0.1424], ["Al", "3a", 0, 0, 0], ["Al", "6c", 0, 0, 0.4276]], "relaxed_in": "r²SCAN", "starting_structure": "a calculated one from the Alexandria database"}, "ground_state": {"method": "r²SCAN", "program": "dft", "energy_above_hull_meV_per_atom": 60, "magnetic_order": "none"}, "notes_on_the_results": {"notes": ["The plasma frequency is 8.14 eV in the ab plane and 6.59 along c, with a root mean square of 7.66. On their own k-mesh, these sums have 0.24 states per eV and atom at the Fermi level.", "The resistivity times λ is 8.48 × 10⁻¹⁶ Ω m² in the ab plane and 12.4 along c, with a harmonic mean of 9.47."]}, "run_times": {"this_property": ["r²SCAN single point with band energies, 2 runs (7 atoms, 500 k-points): 13 s (bands at 98 k-points) and 15 s (bands at 264 k-points) on 4 vCPUs (AMD EPYC).", "r²SCAN single point with band energies (7 atoms, 500 k-points, bands at 320 k-points): 11 s on 16 vCPUs (AMD EPYC).", "BoltzTraP2, band interpolation and Boltzmann transport, 2 runs (7 atoms): 11 s (4 bands, 98 irreducible k-points) and 11 s (5 bands, 264 irreducible k-points) on 4 vCPUs (AMD EPYC).", "Together these used 6.3 vCPU-minutes."]}}